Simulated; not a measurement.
{"reaction": "SnH3Ph → SnH2 + C6H6", "what": "Reductive elimination of H–Ph from trihydrido(phenyl)tin, in the gas", "ligands": {"Ph": "phenyl"}, "about": "Each species is calculated as one uncharged molecule in vacuum, in its lowest form found, whatever its form in a real solid, liquid or vapour. Molecules are chosen to fill series, and some have never been made.", "series": ["Reductive elimination of H–Ph from MH3Ph, in the gas", "Reductive elimination of H–X from SnH3X, in the gas"], "method": {"program": "The DFT code, in Gaussian basis sets, with all electrons and scalar relativity (X2C).", "structures": "Shapes, conformers and spins were searched with the learned potential OrbMol-v2. The lowest few of each spin were then relaxed in PBE0-D3(BJ), which also gave the harmonic vibrations. That used x2c-TZVPPall on C and H, and the energies' basis on other atoms.", "energies": "Single points on those structures, each with a search for lower electronic states, in x2c-TZVPPall (quadruple zeta from K on) with added diffuse functions, and with no counterpoise correction. Open shells are unrestricted, and so is a singlet where that lowers it. Each species has the spin that is lowest in ωB97M-V, which is the main method. ωB97M(2) is a double hybrid.", "CCSD(T)": "On restricted Hartree–Fock orbitals, in x2c-TZVPPall, plus MP2's change on going to x2c-QZVPPall with added diffuse functions. Hf to Hg instead have cc-pwCVTZ-PP and cc-pwCVQZ-PP, with core potentials. The valence is correlated, with any shells just under it, and the rest is frozen. It isn't extrapolated to a complete basis.", "thermal_terms": "An ideal gas at 1 bar, of rigid rotors with PBE0-D3(BJ)'s unscaled harmonic vibrations. The entropy of modes under about 100 cm⁻¹ is damped by Grimme's formula. Only one conformer counts, so entropies and free energies of floppy molecules are rough. All the methods share these terms, and the spin–orbit shift.", "charges_and_bond_orders": "Intrinsic charges and spin populations come from the DFT code's own form of intrinsic atomic orbitals, and bond orders are Wiberg–Mayer indices in similar orbitals.", "spin_orbit_coupling": "Its shift is that of self-consistent two-component PBE0, in a triple-zeta basis with spin–orbit core potentials on heavy atoms. A light degenerate radical has its first-order lowering instead, and a free F, Cl or Br atom has its hydride's shift plus that lowering (an atom's from the DFT code's built-in PBE atom)."}, "check_against_measurements": "This reaction counts as unchecked, as the check had too few cases like it. On 16 measured enthalpies of reductive elimination (of H2, CH4, SiH4 or a halogen, mostly from groups 13 and 14), ωB97M-V is off by a mean of 11 kJ/mol (3.7%), and passes the marks that were set beforehand.", "check_of_the_search": "Of 139 random reactions that were searched again, with 2.5 times the effort and other random starts, 0 of 263 species and 2 of 32 saddles came out over 4 kJ/mol lower. The largest fall in a barrier was 41 kJ/mol (13%). The reaction enthalpies moved by a mean of 0.1 kJ/mol (0.04%). That leaves out 1 whose repeat hadn't ended.", "products_less_reactants": {"enthalpy_at_298_K_kJ_per_mol": {"ωB97M-V": 54.5, "PBE0-D3(BJ)": 59.7, "r²SCAN-D4": 61.5, "ωB97M(2)": 60.8, "CCSD(T)": 54.9}, "agreement": "The 5 values agree on its sign. They span 7 kJ/mol, or 13% of ωB97M-V's.", "its_parts_kJ_per_mol": {"ωB97M-V electronic energy": 53.9, "spin–orbit shift": -1.1, "PBE0-D3(BJ) zero-point energy": 0.4, "heating to 298 K": 1.2}, "PBE0-D3(BJ)_entropy_at_298_K_J_per_mol_K": 130, "ωB97M-V_Gibbs_energy_at_1_bar_kJ_per_mol": {"298 K": 16, "500 K": -11, "700 K": -37}, "D3(BJ)_dispersion's_part_of_PBE0's_value_kJ_per_mol": 9.8}, "barrier": {"path": "One step, in the reactant's spin, in which a hydrogen moves from the centre to the ligand, which leaves. No other mechanism was searched, and one may be faster.", "search": "It's the lowest found in 16 tries with the learned potential OrbMol-v2, refined in PBE0-D3(BJ). Only the potential's own saddle, which lies close by, was followed downhill to both sides.", "check_against_measurements": "This reaction counts as unchecked, as the check had too few cases like it. A check on 9 measured activation energies (of β-hydride elimination from alkyls of B, Al and Ga, and of the decay of SiH4, Si2H6 and GeH4) missed its marks, as only 5 gave a saddle in PBE0. With ωB97M-V added for such saddles, 9 of the same cases give one, and ωB97M-V is off by a mean of 10 kJ/mol (6.3%), and most on Si2H6, whose saddle lies under its products. Its changes between like molecules are 83% off, and too few are clear for a verdict.", "from_the_separate_reactants_to_the_saddle_without_tunnelling": {"enthalpy_at_298_K_kJ_per_mol": {"ωB97M-V": 222.2, "PBE0-D3(BJ)": 202.8, "r²SCAN-D4": 189.8, "ωB97M(2)": 220.2, "CCSD(T)": 210.0}, "agreement": "The 5 values agree on its sign. They span 32 kJ/mol, or 15% of ωB97M-V's.", "its_parts_kJ_per_mol": {"ωB97M-V electronic energy": 228.4, "spin–orbit shift": -0.2, "PBE0-D3(BJ) zero-point energy": -5.5, "heating to 298 K": -0.6}, "PBE0-D3(BJ)_entropy_at_298_K_J_per_mol_K": 0, "ωB97M-V_Gibbs_energy_at_1_bar_kJ_per_mol": {"298 K": 222, "500 K": 222, "700 K": 221}, "D3(BJ)_dispersion's_part_of_PBE0's_value_kJ_per_mol": -0.8}, "saddle_in_PBE0-D3(BJ)": {"imaginary_wavenumber_cm⁻¹": 1206, "breaking": [{"bond": "Sn–H", "length_Å": 1.732, "order": 0.7}, {"bond": "Sn–C", "length_Å": 2.347, "order": 0.76}], "forming": [{"bond": "C–H", "length_Å": 1.635, "order": 0.24}], "moving_hydrogen's_intrinsic_charge_e": 0.07, "centre's_intrinsic_charge_e": 0.34, "atoms_Å": "Sn 0.000 0.000 0.000; H -0.075 -0.340 -1.671; H -1.314 0.976 0.484; H 0.437 -1.308 1.048; C -0.760 -3.189 -0.062; C -1.418 -4.362 0.276; C -2.280 -4.389 1.363; C -2.477 -3.241 2.117; C -1.821 -2.067 1.781; C -0.983 -2.023 0.668; H -0.081 -3.184 -0.908; H -1.255 -5.259 -0.311; H -2.791 -5.307 1.628; H -3.143 -3.260 2.972; H -1.975 -1.179 2.385"}}, "rates": {"method": "Transition-state theory for this one path, with no tunnelling or recrossing. It's capped where the step or its reverse would outrun the collisions of hard spheres 5 Å across. It's the forward rate alone, in the high-pressure limit, so a small molecule at a reactor's pressure can be far slower, and a surface far faster. The rates aren't checked against measurements, and an error of 10 kJ/mol changes one 8-fold at 300 °C. The methods share their entropies, whose error can be tenfold too, and isn't in the spread.", "200 °C": {"log10_of_the_rate_per_s": {"ωB97M-V": -11.5, "PBE0-D3(BJ)": -9.3, "r²SCAN-D4": -7.9, "ωB97M(2)": -11.3, "CCSD(T)": -10.1}, "spread_across_methods_in_powers_of_ten": 3.6, "in_ωB97M-V": {"set_by": "the saddle", "ΔH_kJ_per_mol": 221, "log10_of_the_prefactor_of_exp(−ΔH/RT)_per_s": 13.0}}, "300 °C": {"log10_of_the_rate_per_s": {"ωB97M-V": -7.1, "PBE0-D3(BJ)": -5.3, "r²SCAN-D4": -4.2, "ωB97M(2)": -6.9, "CCSD(T)": -6.0}, "spread_across_methods_in_powers_of_ten": 3.0, "in_ωB97M-V": {"set_by": "the saddle", "ΔH_kJ_per_mol": 221, "log10_of_the_prefactor_of_exp(−ΔH/RT)_per_s": 13.0}}, "400 °C": {"log10_of_the_rate_per_s": {"ωB97M-V": -4.0, "PBE0-D3(BJ)": -2.5, "r²SCAN-D4": -1.5, "ωB97M(2)": -3.9, "CCSD(T)": -3.1}, "spread_across_methods_in_powers_of_ten": 2.5, "in_ωB97M-V": {"set_by": "the saddle", "ΔH_kJ_per_mol": 220, "log10_of_the_prefactor_of_exp(−ΔH/RT)_per_s": 13.1}}}, "species": [{"species": "SnH3Ph", "name": "trihydrido(phenyl)tin", "formula": "C6H8Sn", "spin": "singlet", "starts_relaxed": {"by the learned potential": 16, "by DFT, until clearly higher": 1}, "in_PBE0-D3(BJ)": {"bonds_to_the_centre": [{"ligand": "H", "count": 3, "distances_Å": {"Sn–H": 1.71}, "bond_order": 0.94, "relaxed_force_constant_N_per_m": 217, "ligand's_intrinsic_charge_e": -0.14}, {"ligand": "Ph", "count": 1, "distances_Å": {"Sn–C": 2.133}, "bond_order": 0.89, "relaxed_force_constant_N_per_m": 228, "ligand's_intrinsic_charge_e": -0.26}], "angles_degrees": {"C–Sn–H": [108, 110, 111], "H–Sn–H": [108, 110]}, "centre's_charge_e": {"intrinsic": 0.69, "Bader": 1.45}, "dipole_moment_D": 0.8, "highest_filled_level_eV": -7.38, "orbital_gap_eV": 6.77, "zero_point_energy_kJ_per_mol": 290.0, "entropy_at_298_K_J_per_mol_K": 368, "strongest_harmonic_infrared_bands_[cm⁻¹,km/mol]": [[510, 55], [685, 254], [718, 82], [1934, 306], [1940, 156]], "atoms_Å": "Sn 0.000 0.000 0.000; H -0.462 0.444 -1.586; H -0.471 1.225 1.095; H 1.697 -0.201 0.034; C -0.635 -3.027 -0.018; C -1.269 -4.201 0.362; C -2.242 -4.176 1.350; C -2.577 -2.975 1.956; C -1.940 -1.803 1.574; C -0.963 -1.813 0.581; H 0.125 -3.070 -0.792; H -1.002 -5.137 -0.114; H -2.737 -5.092 1.649; H -3.335 -2.950 2.730; H -2.213 -0.872 2.061"}}, {"species": "SnH2", "name": "tin dihydride", "formula": "H2Sn", "spin": "singlet", "spins_tried": ["singlet", "triplet"], "starts_relaxed": {"by the learned potential": 18, "by DFT, until clearly higher": 6}, "in_PBE0-D3(BJ)": {"bonds_to_the_centre": [{"ligand": "H", "count": 2, "distances_Å": {"Sn–H": 1.774}, "bond_order": 0.97, "relaxed_force_constant_N_per_m": 176, "ligand's_intrinsic_charge_e": -0.16}], "angles_degrees": {"H–Sn–H": [91]}, "centre's_charge_e": {"intrinsic": 0.32, "Bader": 0.84}, "dipole_moment_D": 0.67, "highest_filled_level_eV": -6.62, "orbital_gap_eV": 3.63, "zero_point_energy_kJ_per_mol": 25.4, "entropy_at_298_K_J_per_mol_K": 230, "strongest_harmonic_infrared_bands_[cm⁻¹,km/mol]": [[786, 76], [1730, 846]], "atoms_Å": "Sn 0.000 0.000 0.000; H 1.169 0.105 -1.330; H 1.075 -1.102 0.882"}}, {"species": "C6H6", "name": "benzene", "formula": "C6H6", "smiles": "c1ccccc1", "spin": "singlet"}], "run_times": ["search over shapes, conformers and spins, with the learned potential OrbMol-v2, 3 runs (3 to 15 atoms): 14 to 44 s each on 4 vCPUs (AMD EPYC).", "PBE0-D3(BJ) relaxations and vibrations, in the DFT code (15 atoms): 132 s on 8 vCPUs (AMD EPYC).", "single points in four functionals, with PBE0's charges and bond orders, in the DFT code, 2 runs (15 atoms): 81 to 116 s each on 8 vCPUs (AMD EPYC).", "PBE0-D3(BJ) relaxations and vibrations, in the DFT code, 2 runs (3 to 12 atoms): 37 to 38 s each on 4 vCPUs (AMD EPYC).", "single points in four functionals, with PBE0's charges and bond orders, in the DFT code, 2 runs (3 to 12 atoms): 17 to 59 s each on 4 vCPUs (AMD EPYC).", "PBE0 single points without and with spin–orbit coupling, in the DFT code, 4 runs (3 to 15 atoms): 4 to 14 s each on 4 vCPUs (AMD EPYC).", "CCSD(T) in a triple-zeta basis, and MP2 in a quadruple-zeta one, in the DFT code, 3 runs (12 to 15 atoms): 21 to 155 s each on 16 vCPUs (AMD EPYC).", "CCSD(T) in a triple-zeta basis, and MP2 in a quadruple-zeta one, in the DFT code (3 atoms): 6 s on 4 vCPUs (AMD EPYC).", "search for the saddle point, with the learned potential OrbMol-v2 (15 atoms): 224 s on 4 vCPUs (AMD EPYC).", "PBE0-D3(BJ) saddle search and vibrations, in the DFT code (15 atoms): 99 s on 8 vCPUs (AMD EPYC)."]}